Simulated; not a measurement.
{"formula": "Ni2Se3", "space_group": "P-31c", "property": "Bader charges", "method": {"name": "r²SCAN, with Bader's analysis of the density", "program": "our DFT code", "known_error": "In our tests on over 100 crystals, our DFT code's and VASP's mean charges of an element differed by 0.01 e in the median, and by about 0.3 e at most, in perchlorates, where our DFT code's match a calculation with all the electrons."}, "notes": ["A Bader charge is not an oxidation state: in a salt it's usually smaller, and in an alloy it also counts how the atoms share the space.", "Our own script averages the atoms' charges, and gives any maximum of the density on a bond between two like atoms of a non-metal or metalloid to those atoms.", "Electrons between the atoms, as in an electride, count as an atom's unless the density has a maximum there.", "The remaining notes are on the crystal's structure and ground state.", "Without a U, r²SCAN can turn an insulating sulfide or selenide with moments into a metal, as r²SCAN did GaV₄S₈ in our tests, though most such metals had no gap in HSE06 either.", "r²SCAN can give a metal moments that are too large, or that the real one lacks, and can choose the wrong order."], "values": {"mean_charges_e": {"Ni": 0.52, "Se": -0.34}, "mean_basin_volumes_Å3": {"Ni": 10.6, "Se": 22.3}}, "structure": {"cell": {"a": 6.214, "c": 10.523}, "sites": [["Ni", "2b", 0, 0, 0], ["Ni", "2c", "1/3", "2/3", 0.25], ["Ni", "4f", "1/3", "2/3", 0.5076], ["Se", "12i", 0.0051, 0.3357, 0.1194]], "relaxed_in": "r²SCAN", "starting_structure": "a calculated one from the Open Quantum Materials Database"}, "ground_state": {"method": "r²SCAN", "program": "our DFT code", "energy_above_hull_meV_per_atom": 34, "magnetic_order": "ferrimagnetic"}, "run_times": {"this_property": ["Our DFT code, r²SCAN single point with Bader charges (20 atoms, 320 k-points, spin-polarised): 72 s on 16 vCPUs (AMD EPYC)."]}}